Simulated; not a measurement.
{"formula": "Ta6WFe5", "space_group": "Cmmm", "property": "Bader charges", "method": {"name": "r²SCAN, with Bader's analysis of the density", "program": "our DFT code", "known_error": "In our tests on over 100 crystals, our DFT code's and VASP's mean charges of an element differed by 0.01 e in the median, and by about 0.3 e at most, in perchlorates, where our DFT code's match a calculation with all the electrons."}, "notes": ["Sites are numbered by element in the order of the structure's list, and are given only where an element's atoms differ by 0.05 e or more.", "A Bader charge is not an oxidation state: in a salt it's usually smaller, and in an alloy it also counts how the atoms share the space.", "Our own script averages the atoms' charges, and gives any maximum of the density on a bond between two like atoms of a non-metal or metalloid to those atoms.", "Electrons between the atoms, as in an electride, count as an atom's unless the density has a maximum there.", "The values leave out spin–orbit coupling.", "The remaining notes are on the crystal's structure and ground state.", "r²SCAN puts the magnetic metals Cr, Fe and Co too low in energy beside many of their compounds, so one that has been made can seem unstable, most of all where that element is among its competing phases.", "r²SCAN can give a metal moments that are too large, or that the real one lacks, and can choose the wrong order."], "structure": {"cell": {"a": 4.383, "b": 13.113, "c": 6.187}, "sites": [["Ta", "4k", 0, 0, 0.2561], ["Ta", "8n", 0, 0.3309, 0.2526], ["W", "2b", 0.5, 0, 0], ["Fe", "2c", 0.5, 0, 0.5], ["Fe", "4i", 0, 0.1685, 0], ["Fe", "4j", 0, 0.1675, 0.5]], "relaxed_in": "r²SCAN", "starting_structure": "a calculated one from the Alexandria database"}, "values": {"mean_charges_e": {"Ta": 0.81, "W": -1.04, "Fe": -0.77}, "charges_of_unlike_sites_e": {"Fe1": -0.7, "Fe2": -0.7, "Fe3": -0.87}, "mean_basin_volumes_Å3": {"Ta": 14.7, "W": 18.9, "Fe": 14.1}}, "ground_state": {"method": "r²SCAN", "program": "our DFT code", "energy_above_hull_meV_per_atom": 68, "magnetic_order": "ferromagnetic"}, "run_times": {"this_property": ["Our DFT code, r²SCAN single point with Bader charges (12 atoms, 480 k-points, spin-polarised): 84 s on 16 vCPUs (Intel Xeon)."]}}